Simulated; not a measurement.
{"stack_from_the_bottom_up": "Rh(111) | 2 atomic planes of TiN(001) | Rh(111)", "subject": "The electrical resistance and the adhesion of a thin crystalline layer between two conductors, as at the floor of a via in a chip's wiring.", "series": ["Conductors on both sides of 2 atomic planes of TiN(001) (what changes is the conductor, and with it the match of the lattices)", "Films of TiN(001) between two crystals of Rh(111) (what changes is the film's thickness)"], "method": {"structure": "Plane-wave PAW r²SCAN in our DFT code, at 0 K, with a smooth cutoff centred on 510 eV and no spin–orbit coupling. The slab has 204 atoms and 100 Å², with vacuum beyond it and a dipole correction. Its crystals share one plane lattice, at which each bulk was relaxed along the normal. Each lead's outer planes keep that bulk's spacing, and the upper ones move as one block. The rest was relaxed with 10 k-points in the plane and 0.2 eV of Gaussian smearing, without spin.", "search": "The learned potentials PET-MAD-XS and PET-MAD proposed forms, in 360 relaxations and short anneals. Those varied each crystal's translation and twin, and the number of each lead's atoms at its face (by whole formula units), which come from or go to its bulk. 2 of 2 independent searches ended within 0.01 J/m² of PET-MAD's lowest. r²SCAN relaxed 6 forms, and the lowest that kept both leads' crystals whole is given, whose start PET-MAD had put 0.01 J/m² over its own. The faces, their terminations and orientation, and the repeat were chosen, and not searched. The interfaces were kept sharp, so mixing and reaction weren't tried.", "resistance": "Landauer transmission at zero bias between two semi-infinite perfect crystals, from plane-wave PAW DFT in our DFT code, in r²SCAN, PBEsol and LAK (the meta-GGA of Lebeda, Aschebrock and Kümmel), all on one structure. The junction's potential comes from a slab of 364 atoms, with about 15 Å or more of each crystal, k-points that span 38 Å or more, a Gaussian smearing of 0.1 eV and no search for lower electronic states. Each crystal's potential comes from a bulk run of its own. The plane waves fade out smoothly around 510 eV in r²SCAN, 480 eV in PBEsol and 570 eV in LAK. The conductance per area, G, is averaged over the electrons' energies at 300 K, with the atoms at rest, and is summed over 52 inequivalent k-points in r²SCAN, on a fixed mesh of 10×10. With G₁ and G₂ the perfect crystals' ballistic conductances, the specific resistance is 1/G − (1/G₁ + 1/G₂)/2, a formula that takes the arriving electrons' directions to be randomised. 1 fΩ m² is 10⁻¹⁵ Ω m².", "adhesion": "The work of adhesion parts two materials. A bare lead is left with a perfect, pure face, for which any atoms come from or go to its bulk, and a film stays on its other side. The stack has the same layers from both ends, so only its upper side was parted. Each half keeps the stack's plane lattice, and was shaken and relaxed by r²SCAN, with no search for reconstructions. The energies are single points with 18 k-points and 0.15 eV of smearing, extrapolated to none, each with a search for lower electronic states, which tries other magnetic orders in r²SCAN only. PBEsol and RPBE use r²SCAN's structures, scaled evenly to their own mean volume of the two leads."}, "checks_and_errors": {"resistance": "This method missed its lab check. On sharp joins of 27 pairs of elemental metals, the main method differed from the resistances measured in cold, mostly sputtered multilayers by a factor of 1.8 on average, with 16 too high, and several off by over threefold. A magnet counted by a quarter of the sum of its two spins' resistances. Without the 4 pairs that mix most in those samples the mean factor was 1.6. Where two pairs' measurements differ by over 75%, it ordered them rightly 83% of the time. Through a layer of h-BN it was many orders of magnitude under the one measurement, whose transferred sheet may not have been in clean contact. We found no usable measurement for a conducting liner, a residue or a compound's join. As a second code, SIESTA with TBtrans repeated 88 of our smaller junctions in PBEsol, on the same structures and by the same formula. Of those, 53 had a liner or residue, and 81 were drawn at random. It gave no result on 2 more. It hadn't finished 2 more. Our DFT code's whole resistance differed from SIESTA's by a median 1.9%, and by at most 17%.", "adhesion": "Works of adhesion missed our lab check, on 12 similar pairs, nearly all with Cu. Clean cells at 0 K differed from the measurements, most of which were made hot, by 99% of their size on average (10 too high).", "our_tests_of_these_stacks": "In 12 stacks, longer leads with refined k-points moved the resistance by under 4%, but by 9% through graphene. In eight, denser k-points moved the work by under 1%. Relaxing 4 Å more of each lead moved the work by up to 3%, and the resistance by up to 4% in six joins and by 5, 9 and 21% through three crystalline films. In 11 such stacks drawn at random, a search of twice the effort from another seed found a form over 0.01 J/m² lower once, by 0.08 J/m². The match matters more: Mo(001) | TiN(001) | Mo(001) had about three times the resistance and twice the adhesion with Mo[100] along TiN[110], atom for atom, as with their cube axes aligned, at 8:9 cells.", "limits": "The film has no vacancies or grain boundaries, and its atoms are at rest, so it lacks a real film's own resistivity, and its resistance needn't rise with its thickness. A real liner is often amorphous, off its formula or oxidised. A small repeat has no widely spaced misfit dislocations, and fixes the crystals' orientation and strain."}, "layers_in_r²SCAN": {"lower Rh": {"crystal": "fcc", "surface_cells": 16, "principal_strains_in_the_plane_percent": [0.3, -0.8], "strain_along_the_normal_percent": 0.1}, "TiN": {"crystal": "rock salt", "surface_cells": 11, "principal_strains_in_the_plane_percent": [1.6, -0.5], "height_from_its_lowest_atom_to_its_highest_A": 2.48, "mean_and_largest_distance_of_an_atom_from_its_crystal's_site_A": [0.11, 0.26], "least_angle_between_its_closest_rows_of_metal_atoms_and_those_of_the_crystal_below_deg": 4}, "upper Rh": {"crystal": "fcc", "surface_cells": 16, "principal_strains_in_the_plane_percent": [0.3, -0.8], "strain_along_the_normal_percent": 0.1, "least_angle_between_its_closest_rows_of_metal_atoms_and_those_of_the_crystal_below_deg": 4, "orientation": "the lower lead's"}, "atoms_added_to_the_lower_and_the_upper_lead's_perfect_face": [0, 0]}, "resistance": {"by_method": {"r²SCAN": {"specific_resistance_fOhm_m2": 1.78, "conductance_per_fOhm_m2": 0.4484, "perfect_crystal's_ballistic_conductance_per_fOhm_m2": 2.22, "percent_of_channels_reflected": 79.8, "change_in_the_resistance_on_every_other_k_point_percent": -0.6}, "PBEsol": {"specific_resistance_fOhm_m2": 1.63, "conductance_per_fOhm_m2": 0.4806, "perfect_crystal's_ballistic_conductance_per_fOhm_m2": 2.21, "percent_of_channels_reflected": 78.3, "change_in_the_resistance_on_every_other_k_point_percent": -0.9}, "LAK": {"specific_resistance_fOhm_m2": 1.95, "conductance_per_fOhm_m2": 0.4175, "perfect_crystal's_ballistic_conductance_per_fOhm_m2": 2.23, "percent_of_channels_reflected": 81.3, "change_in_the_resistance_on_every_other_k_point_percent": -0.8}}, "range_across_methods_as_percent_of_their_mean": 17.9, "what_it_adds_to_a_via_of_10_by_10_nm_in_r²SCAN_ohm": 17.8}, "adhesion": {"TiN | upper Rh": {"work_of_adhesion_J_m2": {"r²SCAN": 2.02, "PBEsol": 2.29, "RPBE": 1.36}, "work_functions_of_the_parted_faces_in_r²SCAN_eV": {"lower half": 2.97, "upper half": 5.14}}}, "with_copper_for_comparison": {"Cu(111) | 2 atomic planes of TiN(001) | Cu(111)": {"specific_resistance_fOhm_m2": {"r²SCAN": 1.26, "PBEsol": 1.24, "LAK": 1.28}, "work_of_adhesion_J_m2": {"r²SCAN": 1.48, "PBEsol": 1.62, "RPBE": 0.89}}}, "bonds_and_charges_in_r²SCAN": {"lower Rh | TiN": {"spacing_of_the_two_first_layers_A": 2.29, "their_ranges_of_heights_A": [0.45, 0.44], "pairs_of_the_two_materials": {"Rh-N": {"shortest_A": 2.21, "within_2.56_A": {"per_nm2": 7.0, "mean_A": 2.26}}, "Rh-Ti": {"shortest_A": 2.36, "within_3.44_A": {"per_nm2": 40.2, "mean_A": 2.87}}}, "atoms_at_the_interface": {"lower Rh": {"Rh": {"atoms": 16, "mean_bader_charge_e": -0.17, "mean_hirshfeld_moment_muB": -0.02}}, "TiN": {"Ti": {"atoms": 11, "mean_bader_charge_e": 1.85, "mean_hirshfeld_moment_muB": 0.0}, "N": {"atoms": 11, "mean_bader_charge_e": -1.62, "mean_hirshfeld_moment_muB": 0.0}}}}, "TiN | upper Rh": {"spacing_of_the_two_first_layers_A": 2.29, "their_ranges_of_heights_A": [0.44, 0.45], "pairs_of_the_two_materials": {"N-Rh": {"shortest_A": 2.21, "within_2.56_A": {"per_nm2": 7.0, "mean_A": 2.26}}, "Ti-Rh": {"shortest_A": 2.36, "within_3.44_A": {"per_nm2": 40.2, "mean_A": 2.87}}}, "atoms_at_the_interface": {"TiN": {"Ti": {"atoms": 11, "mean_bader_charge_e": 1.85, "mean_hirshfeld_moment_muB": 0.0}, "N": {"atoms": 11, "mean_bader_charge_e": -1.62, "mean_hirshfeld_moment_muB": 0.0}}, "upper Rh": {"Rh": {"atoms": 16, "mean_bader_charge_e": -0.17, "mean_hirshfeld_moment_muB": -0.02}}}}, "the leads' deeper relaxed planes": {"lower Rh": {"Rh": {"atoms": 32, "mean_bader_charge_e": 0.0, "mean_hirshfeld_moment_muB": -0.07}}, "upper Rh": {"Rh": {"atoms": 32, "mean_bader_charge_e": 0.0, "mean_hirshfeld_moment_muB": -0.07}}}, "net_bader_charge_e_per_nm2": {"lower Rh": -2.6, "TiN": 5.2, "upper Rh": -2.6}}, "notes": ["r²SCAN found moments of up to 0.5 μB in the stack, 0.4 μB in the lower half and 0.5 μB in the upper half, counting the slab's far faces. The other methods' single points lost them, so those moments may be an artefact of r²SCAN."], "structure": {"about": "The relaxed slab. Its first 32 atoms and its next 32 are perfect crystal, which the lower and the upper lead continue.", "cell_A": [[9.6146, 0.0, 0.0], [2.9341, 10.3556, 0.0], [0.0, 0.0, 38.0]], "atoms_A": [["Rh", 5.452, 1.99, 8.698], ["Rh", 8.039, 2.637, 8.698], ["Rh", 1.012, 3.284, 8.698], ["Rh", 3.599, 3.931, 8.698], ["Rh", 6.186, 4.579, 8.698], ["Rh", 8.773, 5.226, 8.698], ["Rh", 1.745, 5.873, 8.698], ["Rh", 4.332, 6.52, 8.698], ["Rh", 6.92, 7.168, 8.698], ["Rh", 9.507, 7.815, 8.698], ["Rh", 2.479, 8.462, 8.698], ["Rh", 5.066, 9.109, 8.698], ["Rh", 7.653, 9.756, 8.698], ["Rh", 7.306, 0.048, 8.698], ["Rh", 0.278, 0.695, 8.698], ["Rh", 2.865, 1.343, 8.698], ["Rh", 6.557, 3.073, 6.5], ["Rh", 9.144, 3.72, 6.5], ["Rh", 2.116, 4.368, 6.5], ["Rh", 4.703, 5.015, 6.5], ["Rh", 7.29, 5.662, 6.5], ["Rh", 9.877, 6.309, 6.5], ["Rh", 2.85, 6.957, 6.5], ["Rh", 5.437, 7.604, 6.5], ["Rh", 8.024, 8.251, 6.5], ["Rh", 10.611, 8.898, 6.5], ["Rh", 3.583, 9.545, 6.5], ["Rh", 6.17, 10.193, 6.5], ["Rh", 5.823, 0.484, 6.5], ["Rh", 8.41, 1.132, 6.5], ["Rh", 1.383, 1.779, 6.5], ["Rh", 3.97, 2.426, 6.5], ["Rh", 4.055, 1.707, 28.633], ["Rh", 6.642, 2.354, 28.633], ["Rh", 9.229, 3.001, 28.633], ["Rh", 2.201, 3.649, 28.633], ["Rh", 4.788, 4.296, 28.633], ["Rh", 7.376, 4.943, 28.633], ["Rh", 9.963, 5.59, 28.633], ["Rh", 2.935, 6.238, 28.633], ["Rh", 5.522, 6.885, 28.633], ["Rh", 8.109, 7.532, 28.633], ["Rh", 10.696, 8.179, 28.633], ["Rh", 3.668, 8.826, 28.633], ["Rh", 6.256, 9.474, 28.633], ["Rh", 8.843, 10.121, 28.633], ["Rh", 8.495, 0.413, 28.633], ["Rh", 1.468, 1.06, 28.633], ["Rh", 2.951, 0.624, 30.831], ["Rh", 5.538, 1.271, 30.831], ["Rh", 8.125, 1.918, 30.831], ["Rh", 1.097, 2.565, 30.831], ["Rh", 3.684, 3.212, 30.831], ["Rh", 6.271, 3.86, 30.831], ["Rh", 8.858, 4.507, 30.831], ["Rh", 1.831, 5.154, 30.831], ["Rh", 4.418, 5.801, 30.831], ["Rh", 7.005, 6.449, 30.831], ["Rh", 9.592, 7.096, 30.831], ["Rh", 2.564, 7.743, 30.831], ["Rh", 5.151, 8.39, 30.831], ["Rh", 7.738, 9.037, 30.831], ["Rh", 10.325, 9.685, 30.831], ["Rh", 3.298, 10.332, 30.831], ["Ti", 11.002, 5.616, 17.428], ["Ti", 8.116, 4.696, 17.502], ["Ti", 5.281, 3.727, 17.549], ["Ti", 2.456, 2.779, 17.638], ["Ti", 9.188, 1.89, 17.617], ["Ti", 6.211, 0.979, 17.604], ["Ti", 3.332, 0.063, 17.631], ["Ti", 3.426, 9.513, 17.568], ["Ti", 10.184, 8.539, 17.522], ["Ti", 7.314, 7.593, 17.482], ["Ti", 4.379, 6.651, 17.429], ["N", 9.153, 6.619, 17.678], ["N", 6.283, 5.647, 17.646], ["N", 3.398, 4.682, 17.568], ["N", 10.14, 3.754, 17.644], ["N", 7.264, 2.832, 17.682], ["N", 4.329, 1.895, 17.863], ["N", 1.453, 0.972, 17.868], ["N", 8.129, 0.038, 17.689], ["N", 8.178, 9.459, 17.673], ["N", 5.322, 8.529, 17.629], ["N", 2.437, 7.613, 17.561], ["Ti", 9.206, 6.601, 19.727], ["Ti", 6.229, 5.691, 19.715], ["Ti", 3.346, 4.801, 19.694], ["Ti", 10.136, 3.853, 19.783], ["Ti", 7.301, 2.884, 19.831], ["Ti", 4.416, 1.964, 19.904], ["Ti", 1.425, 0.93, 19.902], ["Ti", 11.037, 10.342, 19.85], ["Ti", 8.166, 9.396, 19.809], ["Ti", 5.31, 8.423, 19.763], ["Ti", 2.471, 7.517, 19.7], ["N", 7.288, 7.542, 19.643], ["N", 4.35, 6.608, 19.464], ["N", 11.088, 5.685, 19.468], ["N", 8.153, 4.748, 19.65], ["N", 5.277, 3.826, 19.688], ["N", 2.404, 2.898, 19.763], ["N", 9.134, 1.934, 19.687], ["N", 6.264, 0.961, 19.654], ["N", 6.299, 10.323, 19.771], ["N", 3.415, 9.406, 19.702], ["N", 10.173, 8.477, 19.658], ["Rh", 7.449, 4.898, 21.859], ["Rh", 9.982, 5.54, 22.045], ["Rh", 2.934, 6.203, 22.039], ["Rh", 5.496, 6.868, 22.042], ["Rh", 8.014, 7.541, 21.855], ["Rh", 10.624, 8.172, 21.813], ["Rh", 3.629, 8.84, 21.828], ["Rh", 6.245, 9.558, 21.905], ["Rh", 8.847, 10.172, 22.104], ["Rh", 8.49, 0.432, 22.199], ["Rh", 1.459, 1.073, 22.259], ["Rh", 4.045, 1.693, 22.259], ["Rh", 6.632, 2.323, 22.178], ["Rh", 9.229, 2.948, 22.045], ["Rh", 2.219, 3.613, 21.859], ["Rh", 4.837, 4.286, 21.826], ["Rh", 6.285, 3.891, 24.23], ["Rh", 8.871, 4.516, 24.231], ["Rh", 1.843, 5.158, 24.218], ["Rh", 4.417, 5.809, 24.212], ["Rh", 6.995, 6.46, 24.201], ["Rh", 9.566, 7.123, 24.171], ["Rh", 2.541, 7.775, 24.165], ["Rh", 5.132, 8.429, 24.181], ["Rh", 7.724, 9.057, 24.218], ["Rh", 10.319, 9.683, 24.292], ["Rh", 3.291, 10.322, 24.341], ["Rh", 2.943, 0.619, 24.372], ["Rh", 5.528, 1.279, 24.379], ["Rh", 8.111, 1.935, 24.356], ["Rh", 1.09, 2.598, 24.319], ["Rh", 3.688, 3.253, 24.274], ["Rh", 5.165, 2.815, 26.479], ["Rh", 7.753, 3.463, 26.468], ["Rh", 10.34, 4.105, 26.46], ["Rh", 3.309, 4.748, 26.446], ["Rh", 5.894, 5.389, 26.429], ["Rh", 8.477, 6.03, 26.416], ["Rh", 11.061, 6.676, 26.421], ["Rh", 4.034, 7.319, 26.424], ["Rh", 6.624, 7.962, 26.421], ["Rh", 9.208, 8.6, 26.442], ["Rh", 11.794, 9.243, 26.468], ["Rh", 4.768, 9.891, 26.486], ["Rh", 4.42, 0.188, 26.497], ["Rh", 7.01, 0.843, 26.498], ["Rh", 9.599, 1.501, 26.492], ["Rh", 2.574, 2.161, 26.484], ["Rh", 0.964, 3.294, 15.505], ["Rh", 7.967, 2.682, 15.473], ["Rh", 5.434, 2.04, 15.287], ["Rh", 2.866, 1.377, 15.292], ["Rh", 0.305, 0.712, 15.29], ["Rh", 7.401, 0.039, 15.475], ["Rh", 7.725, 9.763, 15.518], ["Rh", 5.106, 9.096, 15.503], ["Rh", 2.49, 8.378, 15.427], ["Rh", 9.503, 7.764, 15.227], ["Rh", 6.925, 7.148, 15.133], ["Rh", 4.341, 6.507, 15.073], ["Rh", 1.756, 5.887, 15.073], ["Rh", 8.783, 5.257, 15.154], ["Rh", 6.186, 4.632, 15.286], ["Rh", 3.582, 3.967, 15.473], ["Rh", 2.113, 4.327, 13.057], ["Rh", 9.13, 3.689, 13.102], ["Rh", 6.544, 3.064, 13.101], ["Rh", 3.957, 2.422, 13.114], ["Rh", 1.383, 1.771, 13.119], ["Rh", 8.42, 1.12, 13.131], ["Rh", 5.849, 0.457, 13.16], ["Rh", 6.193, 10.161, 13.166], ["Rh", 3.602, 9.506, 13.15], ["Rh", 10.626, 8.879, 13.113], ["Rh", 8.03, 8.253, 13.04], ["Rh", 5.443, 7.613, 12.991], ["Rh", 2.857, 6.961, 12.959], ["Rh", 9.887, 6.301, 12.953], ["Rh", 7.304, 5.646, 12.975], ["Rh", 4.71, 4.982, 13.012], ["Rh", 3.226, 5.419, 10.847], ["Rh", 10.25, 4.765, 10.852], ["Rh", 7.662, 4.117, 10.863], ["Rh", 5.075, 3.476, 10.871], ["Rh", 2.491, 2.832, 10.885], ["Rh", 9.521, 2.191, 10.902], ["Rh", 6.938, 1.55, 10.915], ["Rh", 4.354, 0.904, 10.911], ["Rh", 1.766, 0.261, 10.908], ["Rh", 11.725, 9.973, 10.91], ["Rh", 9.141, 9.336, 10.889], ["Rh", 6.556, 8.693, 10.864], ["Rh", 3.967, 8.045, 10.845], ["Rh", 10.995, 7.392, 10.834], ["Rh", 8.405, 6.737, 10.834], ["Rh", 5.816, 6.079, 10.84]]}, "run_times": ["r²SCAN relaxation of a bulk crystal, in our DFT code, 2 runs (1 to 2 atoms): 6 s each on 8 vCPUs (AMD EPYC).", "r²SCAN relaxation of the bulk crystals on their common plane lattice, in our DFT code (1 atoms): 128 s on 8 vCPUs (AMD EPYC).", "search for the stack's forms with the learned potentials PET-MAD-XS and PET-MAD, 2 runs (204 atoms): 674 to 1,261 s each on 16 vCPUs (AMD EPYC, Intel Xeon).", "r²SCAN relaxation of the stack, in our DFT code, 6 runs (200 to 204 atoms): 42 to 73 s each on one H200.", "r²SCAN single point of a strained bulk crystal, in our DFT code (1 atoms): 73 s on 8 vCPUs (AMD EPYC).", "r²SCAN single point, in our DFT code, 3 runs (80 to 204 atoms): 85 to 319 s each on one H200.", "r²SCAN relaxation of one of the parted halves, in our DFT code, 3 runs (80 to 124 atoms): 12 to 38 s each on one H200.", "r²SCAN single point, in our DFT code (124 atoms): 170 s on one H100.", "PBEsol relaxation of a bulk crystal, in our DFT code (1 atoms): 5 s on 8 vCPUs (AMD EPYC).", "PBEsol single point, in our DFT code, 3 runs (80 to 204 atoms): 26 to 50 s each on one H200.", "RPBE relaxation of a bulk crystal, in our DFT code (1 atoms): 5 s on 8 vCPUs (AMD EPYC).", "RPBE single point, in our DFT code, 3 runs (80 to 204 atoms): 31 to 60 s each on one H200.", "r²SCAN transmission in our DFT code (364 atoms): 265 s on one H200.", "PBEsol transmission in our DFT code (364 atoms): 248 s on one H200.", "LAK transmission in our DFT code (364 atoms): 325 s on one H200."]}